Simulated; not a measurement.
{"formula": "CeDy2TmN4", "space_group": "P2/m", "property": "band gap", "method": {"name": "HSE06, without phonons or spin–orbit coupling", "program": "our DFT code", "known_error": "In our tests HSE06 left no gap in two magnets that are measured to have one of about 1 eV or more."}, "notes": ["The calculation keeps the crystal's symmetry, so it could miss a gap that needs orbitals or charges to order, or atoms to pair.", "The remaining notes are on the crystal's structure and ground state.", "Dy and Tm are calculated as trivalent, with their 4f electrons held in the core, so those moments and levels are left out. Their PAW files are pslibrary's, regenerated with an added f projector that was set by agreement with VASP.", "r²SCAN leaves the 4f electron of trivalent Ce at the Fermi level, which can make an insulator a metal. A partly filled 4f shell has several states in r²SCAN, and a calculation can end in one that is up to 0.1 eV per atom above the lowest.", "r²SCAN can give a metal moments that are too large, or that the real one lacks, and can choose the wrong order."], "caution": "Some of these results are doubtful; see the notes after them.", "values": {"band_gap_eV": 0.0, "sizes_of_the_largest_moments_within_atomic_spheres_μB": {"Ce": 0.73}}, "structure": {"cell": {"a": 6.005, "b": 3.47, "c": 6.003, "beta": 109.31}, "sites": [["Ce", "1a", 0, 0, 0], ["Dy", "1f", 0, 0.5, 0.5], ["Dy", "1g", 0.5, 0, 0.5], ["Tm", "1e", 0.5, 0.5, 0], ["N", "2m", 0.2534, 0, 0.7533], ["N", "2n", 0.2546, 0.5, 0.2509]], "relaxed_in": "r²SCAN", "starting_structure": "a calculated one from the Alexandria database"}, "ground_state": {"method": "r²SCAN", "program": "our DFT code", "energy_above_hull_meV_per_atom": 25, "band_gap_eV": 0.0, "magnetic_order_without_the_4f_moments_of_Dy_and_Tm": "ferromagnetic", "kind_of_order_is_decided_in_this_method": false}, "notes_on_the_results": {"notes": ["Neither spin has a gap at the Fermi level in HSE06.", "HSE06's state is the lower of two that were found with the d or f orbitals filled differently, by 22 meV per atom.", "HSE06's run for the gap ends with other moments than the ground state's: the net moment per formula unit goes from 0.50 to 0.86 μB.", "The remaining notes are on the crystal's structure and ground state.", "The magnetic order is undecided, since the lowest states are too close to rank with confidence."]}, "run_times": {"this_property": ["Our DFT code, HSE06 single point with band energies, 2 runs (8 atoms, 128 k-points, bands at 4 k-points, spin-polarised): 5.8 to 12 min each on 16 vCPUs (Intel Xeon).", "Our DFT code, PBEsol+U single point, 2 runs (8 atoms, 30 k-points, spin-polarised): 11 to 23 s each on 4 vCPUs (Intel Xeon).", "Our DFT code, PBEsol+U search for the lowest filling of the orbitals (8 atoms, 30 k-points, spin-polarised, light settings): 47 s on 4 vCPUs (AMD EPYC).", "Together these used 4.7 vCPU-hours."]}}